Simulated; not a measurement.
{"formula": "NaSmP2S6", "space_group": "P2_1/c", "property": "electric field gradients and quadrupole couplings", "method": {"name": "r²SCAN", "program": "our DFT code", "known_error": "In our tests on 74 crystals, 83 quadrupole couplings of various elements lay typically 10% from the measured ones, and within 25% four times in five, though small ones can be far off."}, "notes": ["The gradients are for atoms at rest. Vzz is the tensor's principal value of largest size. A coupling is the size of eQVzz/h, for the isotope's tabulated quadrupole moment Q (Stone, IAEA, INDC(NDS)-0833, 2021). A site's number counts its element's sites in the structure's order.", "Any hyperfine field from the 4f moments of Sm is left out.", "The remaining notes are on the crystal's structure and ground state.", "Sm is calculated as trivalent, with its 4f electrons held in the core, so their moment and levels are left out. Its PAW file is pslibrary's, regenerated with an added f projector that was set by agreement with VASP.", "Sm's empty 4f level may really lie below the conduction band, and narrow the gap.", "The gap in r²SCAN is usually too narrow, unless a real 4f level lies inside it."], "caution": "Some of these results are doubtful; see the notes after them.", "structure": {"cell": {"a": 11.722, "b": 7.356, "c": 11.123, "beta": 111.6}, "sites": [["Na", "4e", 0.1425, 0.1114, 0.3764], ["Sm", "4e", 0.3473, 0.611, 0.5898], ["P", "4e", 0.1926, 0.6147, 0.2456], ["P", "4e", 0.3243, 0.1031, 0.7484], ["S", "4e", 0.0869, 0.5056, 0.3316], ["S", "4e", 0.1215, 0.6991, 0.0607], ["S", "4e", 0.2189, 0.2037, 0.131], ["S", "4e", 0.3049, 0.6863, 0.8523], ["S", "4e", 0.4065, 0.1866, 0.9348], ["S", "4e", 0.4492, 0.5207, 0.1868]], "relaxed_in": "r²SCAN", "starting_structure": "a measured one from the Crystallography Open Database"}, "values": {"sites": {"Na": {"Vzz_1e21_V_per_m2": 0.43, "asymmetry": 0.49, "Vzz_axis": "at 57° to its shortest bond (to S)", "isotope": "23Na", "quadrupole_coupling_size_MHz": 1.08, "highest_NQR_line_MHz": 0.561}, "Sm": {"Vzz_1e21_V_per_m2": null}, "P1": {"Vzz_1e21_V_per_m2": -1.38, "asymmetry": 0.8}, "P2": {"Vzz_1e21_V_per_m2": -1.94, "asymmetry": 0.33}, "S1": {"Vzz_1e21_V_per_m2": 17.4, "asymmetry": 0.29, "isotope": "33S", "quadrupole_coupling_size_MHz": 29.1, "highest_NQR_line_MHz": 14.8}, "S2": {"Vzz_1e21_V_per_m2": 17.6, "asymmetry": 0.24, "isotope": "33S", "quadrupole_coupling_size_MHz": 29.6, "highest_NQR_line_MHz": 14.9}, "S3": {"Vzz_1e21_V_per_m2": 18.4, "asymmetry": 0.23, "isotope": "33S", "quadrupole_coupling_size_MHz": 30.9, "highest_NQR_line_MHz": 15.6}, "S4": {"Vzz_1e21_V_per_m2": 16.0, "asymmetry": 0.3, "isotope": "33S", "quadrupole_coupling_size_MHz": 26.9, "highest_NQR_line_MHz": 13.7}, "S5": {"Vzz_1e21_V_per_m2": 17.2, "asymmetry": 0.34, "isotope": "33S", "quadrupole_coupling_size_MHz": 28.9, "highest_NQR_line_MHz": 14.7}, "S6": {"Vzz_1e21_V_per_m2": 17.3, "asymmetry": 0.39, "isotope": "33S", "quadrupole_coupling_size_MHz": 29.1, "highest_NQR_line_MHz": 14.9}}}, "ground_state": {"method": "r²SCAN", "program": "our DFT code", "energy_above_hull_meV_per_atom": 0, "magnetic_order_without_4f_moments": "none"}, "notes_on_the_results": {"notes": ["In 10²¹ V/m², Vzz comes out as +6.73 (asymmetry 0.60) at Sm. That isn't given as a value, since the 4f electrons are frozen as a round shell, which leaves out their own gradient.", "Where the asymmetry is near 1, Vzz's sign and axis say little."]}, "run_times": {"this_property": ["Our DFT code, r²SCAN single point with electric field gradients (40 atoms, 48 k-points): 18 s on 16 vCPUs (AMD EPYC)."]}}